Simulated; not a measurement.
{"formula": "C14H34N4O4", "space_group": "P-1", "property": "band gap", "method": {"name": "HSE06, without phonons or spin–orbit coupling, but for the values that name the coupling", "program": "dft", "known_error": "In our tests on crystals of molecules or rare-gas atoms, HSE06's gap was 2 to 4.6 eV narrower than our G₀W₀'s and 3.8 narrower than one measured band gap, though 0.3 above one edge of absorption."}, "notes": ["HSE06's band edges were sought on its k-mesh, at points where the ground state's bands lie at or near their edges, and where its own levels pointed to a narrower gap. So a place that symmetry doesn't fix is usually taken from those bands, and is only rough.", "Coordinates of k are in the reciprocal axes of the conventional cell."], "structure": {"cell": {"a": 5.107, "b": 7.276, "c": 11.873, "alpha": 86.36, "beta": 80.02, "gamma": 76.03}, "sites": [["C", "2i", 0.0243, 0.3595, 0.1373], ["C", "2i", 0.0624, 0.9135, 0.9631], ["C", "2i", 0.1124, 0.631, 0.2375], ["C", "2i", 0.1487, 0.1859, 0.064], ["C", "2i", 0.2367, 0.4595, 0.1624], ["C", "2i", 0.3273, 0.7255, 0.2645], ["C", "2i", 0.4194, 0.7643, 0.5782], ["H", "2i", -0.0001, 0.5872, 0.3178], ["H", "2i", 0.0364, 0.2654, 0.8047], ["H", "2i", 0.0873, 0.6829, 0.7818], ["H", "2i", 0.1276, 0.5409, 0.9056], ["H", "2i", 0.1783, 0.9549, 0.8827], ["H", "2i", 0.2127, 0.8129, 1.0062], ["H", "2i", 0.1916, 0.8206, 0.419], ["H", "2i", 0.1672, 0.9962, 0.6541], ["H", "2i", 0.1605, 0.2857, 0.431], ["H", "2i", 0.2653, 0.2273, 0.9838], ["H", "2i", 0.2984, 0.0861, 0.1078], ["H", "2i", 0.2844, 0.4545, 0.4921], ["H", "2i", 0.3482, 0.5033, 0.0816], ["H", "2i", 0.3896, 0.3589, 0.2041], ["H", "2i", 0.4267, 0.7856, 0.1866], ["H", "2i", 0.4862, 0.6216, 0.3011], ["H", "2i", 0.5173, 0.9832, 0.6507], ["O", "2i", 0.2116, 0.8788, 0.3418], ["O", "2i", 0.2274, 0.7037, 0.5497], ["N", "2i", 0.3193, 0.3277, 0.4537], ["N", "2i", 0.3651, 0.921, 0.6399]], "relaxed_in": "r²SCAN+rVV10", "starting_structure": "a measured one from the Crystallography Open Database"}, "values": {"band_gap_eV": 7.12, "gap_type": "indirect", "valence_top_at": "near k = (0.42, −0.33, 0.44)", "conduction_bottom_at": "zone-boundary point k = (0, 0, 0.5)", "least_direct_gap_eV": 7.16, "least_direct_gap_at": "zone-boundary point k = (0, 0, 0.5)", "band_gap_with_spin_orbit_eV": 7.12}, "ground_state": {"method": "r²SCAN+rVV10", "program": "dft", "energy_above_hull_meV_per_atom": 57, "band_gap_eV": 6.01, "magnetic_order": "none"}, "notes_on_the_results": {"notes": ["Spin–orbit coupling doesn't change the gap in r²SCAN on this structure, and so is taken not to change HSE06's.", "The remaining notes are on the crystal's structure and ground state.", "Its volume ends 9% smaller than in the measured structure from which it began. The calculation leaves out thermal and zero-point expansion."]}, "run_times": {"this_property": ["HSE06 single point with band energies (56 atoms, 16 k-points, bands at 7 k-points): 21 s on 16 vCPUs (AMD EPYC).", "r²SCAN single point, 2 runs (56 atoms): 4 s (30 k-points) and 20 s (112 k-points) on 16 vCPUs (AMD EPYC).", "r²SCAN single point with band energies, 3 runs (56 atoms, 30 k-points): from 8 s (bands at 30 k-points) to 20 s (bands at 106 k-points) on 16 vCPUs (AMD EPYC), summing to 41 s.", "r²SCAN+SOC single point with band energies (56 atoms, 30 k-points, with a search for the band edges over many further k-points): 26 s on 16 vCPUs (AMD EPYC).", "Together these used 30 vCPU-minutes.", "Of these, the runs added for a study of the band edges with spin–orbit coupling (methods run: r²SCAN, r²SCAN+SOC) used 24 vCPU-minutes.", "A calculation may also rest on runs that weren't added for it."]}}